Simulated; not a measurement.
{"formula": "Hg7InS6Cl5", "space_group": "P-1", "property": "the gap and the moments in a hybrid functional", "method": {"name": "a hybrid functional, starting from the crystal as relaxed in r²SCAN+rVV10", "program": "dft", "settings": {"hybrid": "PBE0"}, "run_in": "PBE0", "as_run": ["The DFT code calculated the crystal as relaxed in r²SCAN+rVV10, with no atom moved, in PBE0, which has 25% exact exchange at every range, with the rest of exchange and correlation from PBE."], "in_general": "Bands and any moments are made self-consistent in the hybrid from the ground state's magnetic order, with atoms held and without spin–orbit coupling. The less a crystal screens, the more exact exchange it needs. In our tests against 125 nonmagnetic solids' measured gaps, HSE06 was mostly nearer where PBE0 gave under 5 eV, which averaged 0.5 too wide. PBE0 was nearer above. Beyond 6.5 eV both fell short. The DFT code gives the levels and the moments, and our own scripts find the band edges among them."}, "notes": ["The DFT code calculated the crystal as relaxed in r²SCAN+rVV10, with no atom moved, in PBE0, which has 25% exact exchange at every range, with the rest of exchange and correlation from PBE."], "values": {"band_gap_by_PBE0_in_eV": 3.18}, "structure": {"cell": {"a": 7.41, "b": 10.382, "c": 13.747, "alpha": 108.74, "beta": 104.99, "gamma": 93.9}, "sites": [["Hg", "1a", 0, 0, 0], ["Hg", "1h", 0.5, 0.5, 0.5], ["Hg", "2i", 0.0277, 0.3893, 0.663], ["Hg", "2i", 0.2147, 0.368, 0.9444], ["Hg", "2i", 0.2887, 0.1239, 0.5617], ["Hg", "2i", 0.3125, 0.7139, 0.9404], ["Hg", "2i", 0.3703, 0.9571, 0.23], ["Hg", "2i", 0.3762, 0.4589, 0.2306], ["In", "2i", 0.1185, 0.8624, 0.6763], ["S", "2i", 0.0432, 0.4995, 0.8512], ["S", "2i", 0.1292, 0.2899, 0.5064], ["S", "2i", 0.1307, 0.8324, 0.0657], ["S", "2i", 0.3609, 0.6249, 0.3924], ["S", "2i", 0.3672, 0.2696, 0.0732], ["S", "2i", 0.396, 0.9311, 0.6015], ["Cl", "2i", 0.0261, 0.9215, 0.3282], ["Cl", "2i", 0.1372, 0.2059, 0.2489], ["Cl", "2i", 0.2611, 0.6454, 0.6687], ["Cl", "2i", 0.3226, 0.9748, 0.8674], ["Cl", "2i", 0.4829, 0.3191, 0.8301]], "relaxed_in": "r²SCAN+rVV10", "starting_structure": "a measured one from the Crystallography Open Database"}, "notes_on_the_results": {"notes": ["Band gap (PBE0): 3.18 eV, indirect, from the zone-boundary point k = (0, 0.5, −0.5) to Γ. The least direct gap is 3.22 eV, at Γ. r²SCAN+rVV10's own gap is 1.86 eV, and its least direct gap is 1.89 eV. Here k is in the reciprocal axes of the conventional cell."]}, "run_times": {"this_calculation": ["PBE0 single point with band energies (38 atoms, 6 k-points, bands at 6 k-points): 78 s on 32 vCPUs (AMD EPYC)."]}}